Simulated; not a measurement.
{"formula": "Na4BeAlSi4O12Cl", "space_group": "I-4", "property": "Bader charges", "method": {"name": "r²SCAN, with Bader's analysis of the density", "program": "our DFT code", "known_error": "In our tests on over 100 crystals, our DFT code's and VASP's mean charges of an element differed by 0.01 e in the median, and by about 0.3 e at most, in perchlorates, where our DFT code's match a calculation with all the electrons."}, "notes": ["A Bader charge is not an oxidation state: in a salt it's usually smaller, and in an alloy it also counts how the atoms share the space.", "Our own script averages the atoms' charges, and gives any maximum of the density on a bond between two like atoms of a non-metal or metalloid to those atoms.", "The remaining notes are on the crystal's structure and ground state.", "The gap in r²SCAN is typically 20 to 30% too narrow, by our tests."], "caution": "The crystal's structure or ground state is in some doubt; see the notes after the results.", "structure": {"cell": {"a": 8.623, "c": 8.869}, "sites": [["Na", "8g", 0.1543, 0.3015, 0.0677], ["Be", "2a", 0, 0, 0], ["Al", "2b", 0, 0, 0.5], ["Si", "8g", 0.0141, 0.2464, 0.7541], ["O", "8g", 0.0385, 0.8474, 0.8992], ["O", "8g", 0.0783, 0.1476, 0.6125], ["O", "8g", 0.1329, 0.6508, 0.6909], ["Cl", "2c", 0, 0.5, 0.25]], "relaxed_in": "r²SCAN", "starting_structure": "a measured one from the Crystallography Open Database"}, "values": {"mean_charges_e": {"Na": 0.89, "Be": 1.77, "Al": 2.58, "Si": 3.34, "O": -1.7, "Cl": -0.87}, "mean_basin_volumes_Å3": {"Na": 9.3, "Be": 1.4, "Al": 3.5, "Si": 2.8, "O": 18.8, "Cl": 46.0}}, "ground_state": {"method": "r²SCAN", "program": "our DFT code", "energy_above_hull_meV_per_atom": 0, "magnetic_order": "none"}, "notes_on_the_results": {"notes": ["The remaining notes are on the crystal's structure and ground state.", "Learned potentials relaxed some other structures of this formula and put them higher, and DFT didn't calculate them, so one may still be lower."]}, "run_times": {"this_property": ["Our DFT code, r²SCAN single point with Bader charges (23 atoms, 108 k-points): 41 s on 4 vCPUs (AMD EPYC)."]}}